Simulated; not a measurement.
{"formula": "SbTe5", "space_group": "P2/m", "property": "plasma frequency and Fermi velocity", "method": {"name": "r²SCAN+rVV10", "program": "The DFT code and BoltzTraP2 26.3.1", "known_error": "In our tests on 28 metals, its plasma frequencies missed the measured ones by 13% in the median and were mostly too high, most of all in the magnets Fe and FeSn, at 1.7 and 2.6 times the measured."}, "notes": ["BoltzTraP2 interpolated the bands from 2220 irreducible k-points. The sums over the Fermi surface are at 300 K, without spin–orbit coupling. The plasma frequency is Drude's, unscreened. All electrons are taken to have one mean free path λ, which isn't calculated. Correlations that make electrons heavier are left out."], "values": {"plasma_frequency_eV": 5.83, "rms_fermi_velocity_1e5_m_per_s": 9.55, "resistivity_times_mean_free_path_1e-16_ohm_m2": 14.8, "lowest_plasma_frequency_eV": 2.0, "highest_plasma_frequency_eV": 7.33, "resistivity_times_mean_free_path_along_best_axis_1e-16_ohm_m2": 9.67, "resistivity_times_mean_free_path_along_worst_axis_1e-16_ohm_m2": 105}, "structure": {"cell": {"a": 6.067, "b": 4.423, "c": 7.123, "beta": 95.94}, "sites": [["Sb", "1a", 0, 0, 0], ["Te", "1f", 0, 0.5, 0.5], ["Te", "2m", 0.3078, 0, 0.6839], ["Te", "2n", 0.3032, 0.5, 0.1796]], "relaxed_in": "r²SCAN+rVV10", "starting_structure": "a calculated one from the Alexandria database"}, "ground_state": {"method": "r²SCAN+rVV10", "program": "dft", "energy_above_hull_meV_per_atom": 67, "magnetic_order": "none"}, "notes_on_the_results": {"notes": ["The plasma frequency is 7.33 eV at 18° from [101], 6.65 along b and 2.00 at 8° from [10−1], with a root mean square of 5.83. On their own k-mesh, these sums have 0.45 states per eV and atom at the Fermi level.", "The resistivity times λ is 9.67 × 10⁻¹⁶ Ω m² at 18° from [101], 11.2 along b and 105 at 9° from [10−1], with a harmonic mean of 14.8."]}, "run_times": {"this_property": ["r²SCAN+rVV10 single point with band energies, 7 runs (6 atoms, 240 k-points): from 9 s (bands at 116 k-points) to 52 s (bands at 2,220 k-points) on 16 vCPUs (AMD EPYC), summing to 2.1 min.", "BoltzTraP2, band interpolation and Boltzmann transport, 4 runs (6 atoms): from 6 s (5 bands, 116 irreducible k-points) to 25 s (6 bands, 2,220 irreducible k-points) on 4 vCPUs (AMD EPYC), summing to 49 s.", "Together these used 36 vCPU-minutes."]}}